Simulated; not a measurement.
{"formula": "C10H12N2O3S", "space_group": "P-1", "property": "effective masses", "method": {"name": "r²SCAN+rVV10 without spin–orbit coupling or phonons, as the bare bands' conductivity masses, averaged over each edge's carriers at 300 K", "program": "The DFT code and BoltzTraP2 26.3.1"}, "notes": ["A carrier's mass is the harmonic mean over directions.", "The distance to the next band is the least at one k-point, among the states within 0.1 eV of the edge.", "Values are capped at 50 mₑ. A heavier mass is only rough, and the interpolation's noise can make it far too light.", "Coordinates of k are in the reciprocal axes of the conventional cell.", "The remaining notes are on the crystal's structure and ground state.", "In a crystal of molecules, the gap in r²SCAN+rVV10 was typically 35 to 45% narrower than by G₀W₀ in our tests."], "structure": {"cell": {"a": 6.652, "b": 7.97, "c": 9.947, "alpha": 89.13, "beta": 89.12, "gamma": 85.91}, "sites": [["C", "2i", -0.0089, 0.2467, 0.0149], ["C", "2i", 0.0671, 0.6513, 0.0952], ["C", "2i", 0.0766, 0.4094, 0.8191], ["C", "2i", 0.1086, 0.9043, 0.7907], ["C", "2i", 0.1951, 0.2056, 0.0384], ["C", "2i", 0.2325, 0.904, 0.4418], ["C", "2i", 0.2807, 0.3701, 0.8427], ["C", "2i", 0.3004, 0.546, 0.3984], ["C", "2i", 0.3395, 0.2689, 0.9525], ["C", "2i", 0.4364, 0.6326, 0.3202], ["H", "2i", 0.02, 0.0194, 0.8193], ["H", "2i", 0.0237, 0.8339, 0.7198], ["H", "2i", 0.0335, 0.4899, 0.734], ["H", "2i", 0.0865, 0.8661, 0.4101], ["H", "2i", 0.2256, 0.6161, 0.1087], ["H", "2i", 0.1799, 0.6081, 0.4562], ["H", "2i", 0.2443, 0.1289, 0.124], ["H", "2i", 0.2505, 0.937, 0.7453], ["H", "2i", 0.229, 0.0406, 0.4487], ["H", "2i", 0.2749, 0.8462, 0.5379], ["H", "2i", 0.4182, 0.5746, 0.7486], ["H", "2i", 0.4979, 0.2404, 0.9735], ["O", "2i", 0.1523, 0.3123, 0.4629], ["O", "2i", 0.1618, 0.8033, 0.9059], ["O", "2i", 0.4268, 0.2803, 0.3395], ["N", "2i", 0.2947, 0.3747, 0.4], ["N", "2i", 0.4228, 0.4463, 0.758], ["S", "2i", 0.4254, 0.8514, 0.3184]], "relaxed_in": "r²SCAN+rVV10", "starting_structure": "a measured one from the Crystallography Open Database"}, "values": {"electron_mass_mₑ": 7.9, "electron_masses_by_direction_mₑ": {"at 4° from b": 3.7, "at 18° from [10−1]": 13, "at 6° from [101]": 32}, "electron_density_of_states_mass_mₑ": 7.5, "effective_density_of_conduction_states_at_300_K_per_cm3": 5.2e+20, "conduction_bottom_at": "near k = (0.13, 0.47, 0.22)", "distance_to_the_next_conduction_band_eV": 0.09, "hole_mass_mₑ": 14, "hole_masses_by_direction_mₑ": {"at 20° from b": 5.6, "at 28° from the normal to the bc plane": 34, "at 19° from c": "over 50"}, "hole_density_of_states_mass_mₑ": 12, "effective_density_of_valence_states_at_300_K_per_cm3": 1.1e+21, "valence_top_at": "Γ", "distance_to_the_next_valence_band_eV": 0.01}, "ground_state": {"method": "r²SCAN+rVV10", "program": "dft", "energy_above_hull_meV_per_atom": 331, "magnetic_order": "none"}, "notes_on_the_results": {"notes": ["Holes, whose edge lies at Γ: 5.62 mₑ at 20° from b, 33.9 at 28° from the normal to the bc plane and 81 at 19° from c, with a harmonic mean of 13.6. Their density-of-states mass, with all bands and valleys, is 12.3 mₑ. At the edge's own wavevector, the next band lies 0.17 eV lower. Among the states within 0.1 eV of the edge, that vertical distance falls to about 0.01 eV.", "The remaining notes are on the crystal's structure and ground state.", "Its volume ends 7% smaller than in the measured structure from which it began. The calculation leaves out thermal and zero-point expansion."], "on_the_method": {"known_error": "We have no test on crystals of molecules or on bands as narrow as its electrons' and holes', whose masses depend strongly on the functional, and whose real carriers often hop as small polarons."}}, "run_times": {"this_property": ["r²SCAN+rVV10 single point with band energies, 5 runs (56 atoms, 24 k-points): from 11 s (bands at 1 k-point) to 64 s (bands at 320 k-points) on 16 vCPUs (Intel Xeon), summing to 3.1 min.", "BoltzTraP2, band interpolation and Boltzmann transport (56 atoms, 5 bands, 324 irreducible k-points): 2 s on 4 vCPUs (AMD EPYC).", "Together these used 50 vCPU-minutes."]}}